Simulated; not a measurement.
{"formula": "Ca3Al2TiO8", "space_group": "P2_1", "property": "band gap under pressure", "method": {"name": "r²SCAN, from cells of slightly less and more volume with the shape and atoms relaxed, at 0 K", "program": "dft", "known_error": "In our tests of r²SCAN on nine mostly stiff crystals without moments, the gap's dE/d ln V was on average 1.0 eV from the measured one and its dE/dP 7 meV per GPa, though a soft crystal's error per GPa can be many times that."}, "notes": ["The remaining notes are on the crystal's structure and ground state.", "In a wide-gap oxide of Ti, V, Nb, Ta, Mo or W, the gap in r²SCAN is typically 0 to 15% below the measured edge of absorption, by our tests."], "structure": {"cell": {"a": 5.45, "b": 5.316, "c": 10.895, "beta": 90.22}, "sites": [["Ca", "2a", 0.2199, 0, 0.1863], ["Ca", "2a", 0.2231, 0.9976, 0.8121], ["Ca", "2a", 0.2353, 0.9877, 0.5005], ["Al", "2a", 0.2563, 0.4907, 0.6747], ["Al", "2a", 0.3246, 0.5387, 0.9977], ["Ti", "2a", 0.2635, 0.4908, 0.3354], ["O", "2a", 0.0044, 0.7366, 0.6545], ["O", "2a", 0.0055, 0.2424, 0.6549], ["O", "2a", 0.1797, 0.4706, 0.136], ["O", "2a", 0.1909, 0.4778, 0.8548], ["O", "2a", 0.3163, 0.4895, 0.5028], ["O", "2a", 0.3925, 0.8693, 0.0002], ["O", "2a", 0.495, 0.7407, 0.6966], ["O", "2a", 0.4967, 0.7466, 0.3029]], "relaxed_in": "r²SCAN", "starting_structure": "a guess, made by putting other elements into another crystal's structure, and relaxing or resizing it with learned potentials"}, "values": {"gap_slope_with_pressure_meV_per_GPa": 16.3, "gap_slope_with_log_volume_eV": -2.66, "least_direct_gap_slope_with_log_volume_eV": -2.66, "hydrostatic_bulk_modulus_GPa": 163}, "ground_state": {"method": "r²SCAN", "program": "dft", "energy_above_hull_meV_per_atom": 0, "band_gap_eV": 3.56, "magnetic_order": "none"}, "notes_on_the_results": {"notes": ["With 2% less and more volume (steps of 0.02 in ln V), and the shape and atoms relaxed, the pressure changes by +3.41 and −3.11 GPa, which is a bulk modulus of 163 GPa. Each 1% of volume changes a by 0.28%, b by 0.35% and c by 0.37%, and the angles too.", "The r²SCAN gap changes by +54 meV when squeezed and by −53 meV when stretched, so dE/d ln V is −2.66 eV and dE/dP is 16.3 meV per GPa.", "The gap stays direct, so the least direct gap has nearly the same slope."]}, "run_times": {"this_property": ["r²SCAN relaxation in a fixed cell, 7 runs (28 atoms, 120 k-points): from 32 s (4 steps) to 62 s (7 steps) on 16 vCPUs (AMD EPYC), summing to 5.2 min.", "r²SCAN single point with band energies, 3 runs (28 atoms, 36 k-points, bands at 26 k-points): 9 to 14 s each on 16 vCPUs (AMD EPYC), summing to 35 s.", "Together these used 92 vCPU-minutes."]}}